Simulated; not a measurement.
{"formula": "C30H22Cl6N6Pd", "space_group": "P-1", "property": "relaxed structure and formation energy", "method": {"name": "r²SCAN+rVV10", "program": "dft", "known_error": "On molecular and organic crystals with hydrogen in our tests, none with a Hubbard U, it put 14 formation energies 0.1 eV per atom below their measured enthalpies, and made volumes 5% too small, on average. Its competing phases and elements may have used any of our builds. Put on one zero, their energies agreed within 0.13 meV per atom in nine of ten, but about one magnetic run in fifty ended in another state."}, "notes": ["The hull is built from a list of measured and predicted phases of these elements, in the same method. Most of those were relaxed by a learned potential and then loosely by DFT, which in a few left the potential's cell as it was.", "In our tests the cohesive energies of 22 transition metals missed by 0.4 eV per atom on average, and a compound carries its elements' errors in proportion.", "The formation energy leaves out zero-point energy, which matters with so much hydrogen.", "The cohesive energy is relative to free atoms, and not to free molecules.", "An organic compound can lie far above the hull and still keep, since its bonds change only over high barriers.", "The groups are judged by their atoms' distances, and leave out bonds to metals.", "A label such as C1 counts that element's sites, in the structure's order.", "The formation energy is relative to fcc Pd (ferromagnetic in r²SCAN+rVV10, unlike the real metal; the moments lower that metal by about 10 meV per Pd atom), graphite, N₂ molecules, H₂ molecules and Cl₂ molecules.", "Our list of phases has no other structure of this formula, so none was compared."], "caution": "Some of these results are doubtful; see the notes after them.", "values": {"formation_energy_eV_per_atom": 0.007, "energy_above_hull_meV_per_atom": 374, "cohesive_energy_eV_per_atom": 4.97, "band_gap_eV": 1.94, "gap_is_direct": false, "least_direct_gap_eV": 1.97, "density_g_per_cm3": 1.78, "volume_Å3_per_atom": 11.26, "magnetic_order": "none", "covalent_groups_of_non_metals_per_formula_unit": {"C14H10N3": 2, "CHCl3": 2}, "dimensions_of_bonding": 0, "is_polar": false, "nearest_neighbours_Å": {"C–H": 1.08, "C–N": 1.33, "C–C": 1.38, "C–Cl": 1.77, "Pd–N": 2.01}, "neighbours": {"Pd": "4 N (2 at 2.01 and 2 at 2.02 Å) [PdN₄ square, angles 87 to 93°]", "C1, C5, C12 and C15": "1 H at 1.08 to 1.09 Å, 1 N at 1.33 to 1.34 Å and 1 C at 1.39 to 1.41 Å (N–C–C 111 to 124°)", "C2, C3, C6, C9, C10 and C13": "1 H at 1.08 Å and 2 C at 1.38 to 1.42 Å (C–C–C 106 to 119°)", "C4 and C7": "1 N at 1.39 Å and 2 C at 1.39 to 1.42 Å", "C8 and C11": "3 C at 1.39 to 1.48 Å", "C14": "1 H at 1.09 Å and 3 Cl (1 at 1.77 and 2 at 1.78 Å)", "N1 and N2": "2 C at 1.34 to 1.39 Å (107° apart) and 1 Pd at 2.01 to 2.02 Å", "N3": "2 C at 1.33 and 1.34 Å (117° apart)", "H1, H2, H3, H4, H5, H6, H7, H8, H9, H10 and H11": "1 C at 1.08 to 1.09 Å", "Cl1, Cl2 and Cl3": "1 C at 1.77 to 1.78 Å"}, "lowest_mixture_of_other_formulas": [{"formula": "NH4Cl", "space_group": "P-43m", "share_of_atoms": 0.462, "formation_energy_eV_per_atom": -0.706, "structure_is_from": "the Materials Project"}, {"formula": "C", "share_of_atoms": 0.462}, {"formula": "(NH4)2PdCl4", "space_group": "P422", "share_of_atoms": 0.058, "formation_energy_eV_per_atom": -0.715, "structure_is_from": "our own calculations"}, {"formula": "Pd", "share_of_atoms": 0.011}, {"formula": "N2", "space_group": "P4_2/mnm", "share_of_atoms": 0.008, "formation_energy_eV_per_atom": -0.047, "structure_is_from": "the Materials Project"}], "energy_above_that_mixture_meV_per_atom": 374}, "structure": {"cell": {"a": 9.086, "b": 9.36, "c": 9.585, "alpha": 78.89, "beta": 84.58, "gamma": 66.21}, "sites": [["Pd", "1a", 0, 0, 0], ["C", "2i", 0.0455, 0.8817, 0.7186], ["C", "2i", 0.0582, 0.3233, 0.6481], ["C", "2i", 0.0681, 0.5746, 0.281], ["C", "2i", 0.0926, 0.6652, 0.1508], ["C", "2i", 0.1058, 0.1728, 0.735], ["C", "2i", 0.1299, 0.7452, 0.6559], ["C", "2i", 0.1565, 0.6873, 0.8935], ["C", "2i", 0.1792, 0.6038, 0.0319], ["C", "2i", 0.2024, 0.6233, 0.7653], ["C", "2i", 0.2509, 0.3188, 0.0139], ["C", "2i", 0.2872, 0.4339, 0.0583], ["C", "2i", 0.3501, 0.1606, 0.0546], ["C", "2i", 0.4248, 0.3843, 0.1381], ["C", "2i", 0.4525, 0.839, 0.3616], ["C", "2i", 0.4822, 0.7766, 0.8288], ["N", "2i", 0.015, 0.1786, 0.8539], ["N", "2i", 0.0619, 0.8487, 0.8596], ["N", "2i", 0.4817, 0.112, 0.1325], ["H", "2i", 0.025, -0.0001, 0.3337], ["H", "2i", 0.114, 0.3518, 0.5484], ["H", "2i", 0.1303, 0.448, 0.3108], ["H", "2i", 0.1343, 0.7392, 0.5441], ["H", "2i", 0.1446, 0.3515, 0.9524], ["H", "2i", 0.201, 0.063, 0.7159], ["H", "2i", 0.2749, 0.501, 0.7579], ["H", "2i", 0.3223, 0.0688, 0.0239], ["H", "2i", 0.3758, 0.8168, 0.7651], ["H", "2i", 0.458, 0.4692, 0.1754], ["H", "2i", 0.466, 0.1173, 0.7058], ["Cl", "2i", 0.3178, 0.9977, 0.4452], ["Cl", "2i", 0.346, 0.7849, 0.2494], ["Cl", "2i", 0.4391, 0.3264, 0.511]], "relaxed_in": "r²SCAN+rVV10", "before_relaxation": {"source": "a measured one from the Crystallography Open Database", "space_group": "P-1", "cell": {"a": 9.38, "b": 9.453, "c": 9.597, "alpha": 79.44, "beta": 85.51, "gamma": 65.83}, "sites": [["Pd", "1a", 0, 0, 0], ["C", "2i", 0.0482, 0.8781, 0.721], ["C", "2i", 0.06, 0.316, 0.6526], ["C", "2i", 0.063, 0.5814, 0.2803], ["C", "2i", 0.0887, 0.6685, 0.1516], ["C", "2i", 0.1051, 0.1684, 0.7392], ["C", "2i", 0.1322, 0.7416, 0.6607], ["C", "2i", 0.1566, 0.6876, 0.8972], ["C", "2i", 0.1753, 0.6069, 0.0351], ["C", "2i", 0.2025, 0.6231, 0.77], ["C", "2i", 0.247, 0.3223, 0.0207], ["C", "2i", 0.2824, 0.4368, 0.0624], ["C", "2i", 0.3483, 0.166, 0.0573], ["C", "2i", 0.4198, 0.3888, 0.1365], ["C", "2i", 0.4508, 0.8398, 0.3574], ["C", "2i", 0.4863, 0.7705, 0.8331], ["N", "2i", 0.016, 0.1751, 0.8553], ["N", "2i", 0.0632, 0.8483, 0.8613], ["N", "2i", 0.48, 0.118, 0.1303], ["H", "2i", 0.0102, 0.0237, 0.3306], ["H", "2i", 0.1047, 0.3399, 0.5665], ["H", "2i", 0.1189, 0.4749, 0.3131], ["H", "2i", 0.1384, 0.7338, 0.565], ["H", "2i", 0.1569, 0.3498, 0.9691], ["H", "2i", 0.1867, 0.0774, 0.7183], ["H", "2i", 0.268, 0.5197, 0.7627], ["H", "2i", 0.323, 0.09, 0.0293], ["H", "2i", 0.3939, 0.8011, 0.7841], ["H", "2i", 0.4485, 0.4621, 0.1654], ["H", "2i", 0.4793, 0.1213, 0.7029], ["Cl", "2i", 0.3209, 0.9912, 0.4454], ["Cl", "2i", 0.3457, 0.7842, 0.2502], ["Cl", "2i", 0.4363, 0.3237, 0.5198]]}}, "measured": ["Measured at 173 K: a = 9.380 Å, b = 9.453 Å, c = 9.597 Å, α = 79.44°, β = 85.51° and γ = 65.83° (Inorganic Chemistry, 2013; COD 4337064). The relaxed volume is 4.1% smaller. In the measured cell, the relaxed fractional coordinates put every atom but H within 0.09 Å of its measured place, and every H within 0.25 Å. A measured place of H is often rough, above all where it was found with X-rays, which hardly see H and put it too near the atom that it is bonded to."], "notes_on_the_results": {"notes": ["DFT reaches this structure both by itself and after a learned potential has taken the relaxation's first steps. No distortion of lower symmetry was looked for, except any that an order of spins or orbitals brings, so the crystal may be unstable against one.", "The strongest bonds, judged by their lengths, form separate PdC₂₈N₆H₂₀ and CHCl₃ groups, and the shortest contact between those is H–H at 2.20 Å. That joins two of one kind of part, and not parts of different kinds. Between atoms other than H it is C–N at 3.11 Å.", "No moments survive from a start with parallel spins.", "The band gap is indirect, from the zone-boundary point k = (0, 0, 0.5) to the zone-boundary point k = (0.5, 0, 0.5). The least direct gap lies at the zone-boundary point k = (0, 0, 0.5). Here k is in the reciprocal axes of the conventional cell.", "In our tests on crystals of molecules, so narrow a gap in r²SCAN+rVV10 was typically 25 to 40% narrower than HSE06's."]}, "run_times": {"relaxation_and_ground_state": ["The learned potential PET-MAD, first guess at the structure, which DFT may not use (65 atoms): 27 s on 4 vCPUs (Intel Xeon).", "r²SCAN+rVV10 single point, 2 runs (65 atoms, 18 k-points, spin-polarised): 11 to 47 s each on 16 vCPUs.", "r²SCAN+rVV10 relaxation, 4 runs (65 atoms): from 9 s (18 k-points, 2 steps) to 65 s (60 k-points, 2 steps) on 16 vCPUs, summing to 2.7 min.", "r²SCAN+rVV10 single point with band energies, 3 runs (65 atoms, 18 k-points): from 14 s (bands at 70 k-points) to 28 s (bands at 29 k-points) on 16 vCPUs, summing to 61 s.", "Together these used 76 vCPU-minutes."]}}